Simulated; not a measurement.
{"formula": "Li2Ga2GeS6", "space_group": "Fdd2", "property": "Seebeck coefficient against doping and temperature", "of": {"carriers": "holes"}, "method": {"name": "Boltzmann equation at a constant relaxation time, on HSE06's bands with spin–orbit coupling, as our own script fitted them to its levels and r²SCAN's", "program": "The DFT code and BoltzTraP2 26.3.1", "known_error": "In our only tests with gaps over 1 eV in r²SCAN, on three oxides and TiCoSb, whose gaps reach 2.2 eV, it fell short of all 14 measured coefficients, typically by a third. Our checks add no k-points between the lines that a note describes, so a value can occasionally be off by several times what they show, above all where many bands cross near an edge, as in a supercell."}, "notes": ["Each mass is that of one parabolic band with as many holes and the same conductivity or Seebeck coefficient.", "The values without an axis are for grains of all orientations side by side.", "While one sign of carrier conducts, the coefficient depends on how the relaxation time changes with energy, and not on its length. The second set of values has scattering in proportion to the density of states, which in doped crystals missed measurements by more, nearly always falling short, and sometimes had the wrong sign.", "Doping only moves the Fermi level in the static crystal's bands, which is crude at 10²¹ per cm³. Phonon drag and polarons are left out, and whether the crystal can be so doped or so heated isn't calculated.", "The remaining notes are on the crystal's structure and ground state.", "The gap in r²SCAN is typically 20 to 30% too narrow, by our tests."], "values": {"net_doping_per_cm3": [1e+18, 1e+19, 1e+20, 1e+21], "seebeck_coefficient_microvolt_per_K": {"300 K": [522, 327, 160, 76], "600 K": [663, 465, 277, 125], "900 K": [736, 538, 343, 165]}, "seebeck_coefficient_with_scattering_by_density_of_states_microvolt_per_K": {"300 K": [442, 247, 74, -4], "600 K": [557, 359, 169, 25], "900 K": [634, 435, 240, 69]}, "seebeck_coefficient_by_axis_microvolt_per_K": {"a": {"300 K": [547, 353, 186, 80], "600 K": [682, 484, 293, 124], "900 K": [742, 543, 347, 160]}, "b": {"300 K": [508, 312, 133, 79], "600 K": [647, 450, 264, 153], "900 K": [748, 550, 357, 195]}, "c": {"300 K": [496, 301, 131, 62], "600 K": [632, 435, 248, 115], "900 K": [719, 521, 327, 160]}}, "conductivity_over_relaxation_time_1e18_per_ohm_m_s": {"300 K": [0.021, 0.21, 1.8, 10], "600 K": [0.013, 0.13, 1.2, 8.4], "900 K": [0.0084, 0.084, 0.82, 6.5]}, "conductivity_over_relaxation_time_by_axis_1e18_per_ohm_m_s": {"a": {"300 K": [0.029, 0.29, 2.8, 22], "600 K": [0.022, 0.22, 2.1, 16], "900 K": [0.015, 0.15, 1.5, 12]}, "b": {"300 K": [0.0096, 0.094, 0.77, 2.5], "600 K": [0.0049, 0.049, 0.44, 2.8], "900 K": [0.0032, 0.032, 0.31, 2.5]}, "c": {"300 K": [0.024, 0.23, 1.8, 7.0], "600 K": [0.011, 0.11, 1.0, 5.9], "900 K": [0.0067, 0.067, 0.64, 4.7]}}, "fermi_level_below_the_valence_band_top_eV": {"300 K": [-0.09, -0.03, 0.04, 0.16], "600 K": [-0.26, -0.15, -0.02, 0.13], "900 K": [-0.48, -0.3, -0.12, 0.08]}, "conductivity_mass_in_electron_masses": {"300 K": [1.3, 1.4, 1.6, 2.7], "600 K": [2.2, 2.2, 2.4, 3.4], "900 K": [3.3, 3.4, 3.5, 4.3]}, "seebeck_mass_in_electron_masses": {"300 K": [1.2, 1.3, 1.4, 2.6], "600 K": [1.9, 1.9, 2.0, 2.4], "900 K": [2.2, 2.2, 2.2, 2.3]}, "highest_power_factor_over_relaxation_time_1e10_W_per_m_K2_s": {"300 K": 6.2, "600 K": 14, "900 K": 18}, "doping_at_that_power_factor_per_cm3": {"300 K": 8e+20, "600 K": 6e+20, "900 K": 9e+20}, "seebeck_coefficient_at_that_power_factor_microvolt_per_K": {"300 K": 84, "600 K": 152, "900 K": 176}, "with_a_coefficient_of_at_least_100_microvolt_per_K": {"highest_power_factor_over_relaxation_time_1e10_W_per_m_K2_s": {"300 K": 5.7}, "doping_at_that_power_factor_per_cm3": {"300 K": 4e+20}, "seebeck_coefficient_at_that_power_factor_microvolt_per_K": {"300 K": 101}}, "gap_of_these_bands_eV": 3.73}, "structure": {"cell": {"a": 12.245, "b": 22.861, "c": 6.861}, "sites": [["Li", "16b", 0.0824, 0.2035, 0], ["Ga", "16b", 0.1108, 0.1161, 0.5563], ["Ge", "8a", 0, 0, 0.2645], ["S", "16b", 0.0574, 0.427, 0.5796], ["S", "16b", 0.067, 0.3685, 0.1062], ["S", "16b", 0.1022, 0.2735, 0.692]], "relaxed_in": "r²SCAN", "starting_structure": "a calculated one from the Materials Project"}, "ground_state": {"method": "r²SCAN", "program": "dft", "energy_above_hull_meV_per_atom": 33, "magnetic_order": "none"}, "notes_on_the_results": {"notes": ["The bands are r²SCAN's, corrected by a fit to HSE06's own levels at 36 k-points. Near the edges the fit misses a point that is left out of it by about 3 meV, on average.", "The bands have a gap of 3.73 eV.", "Within 0.3 eV of their top, the valence bands have maxima at Γ (one valley), at the zone-boundary point k = (0, 1, 0) (one valley, 0.11 eV lower) and at Γ (one valley, 0.21 eV lower). Here k is in the reciprocal axes of the conventional cell. Valleys with a barrier of under 15 meV between them count as one. Where two bands cross, the interpolation can make the crossing look like a valley.", "The sums count the calculated bands' states within 1.2 eV of the band edges, with BoltzTraP2's limit on the Fermi function's argument (fd._FD_XMAX) set to 60. For the second set, our script finds the mean squared velocity at each energy in bins of 0.005 meV, on up to eight randomly shifted k-meshes.", "BoltzTraP2 interpolated the bands from 410 k-points that symmetry leaves distinct, and misses further points near the edges by about 2 meV. The crystal's lattice planes lie up to 11.4 Å apart, so each k-point near a band edge was put on a line of 16 across the zone, at right angles to those planes. As a check, the sums were repeated with lines of half as many, and with a Fourier series that is smoother from one line to the next, each time with other random shifts. That changes the given tables of Seebeck coefficients and conductivities by 3% or less, with a coefficient's size taken as at least 86 μV/K and at most 500.", "The highest power factor is sought among the dopings of 10¹⁷ to 10²¹ per cm³ that give the coefficient the carriers' own sign, and leave the Fermi level within 0.5 eV of the gap. At 300 K its coefficient is under 100 μV/K in size, so the carriers' own conduction of heat would leave a poor thermoelectric."]}, "run_times": {"this_property": ["r²SCAN+SOC single point with band energies, 6 runs (22 atoms, 20 k-points): from 11 s (bands at 6 k-points) to 2.7 min (bands at 55 k-points) on 16 vCPUs, summing to 6.0 min.", "Gaussian-process model of a hybrid's correction to the bands, 3 runs: 1 to 2 s each on 4 vCPUs (Intel Xeon), summing to 4 s.", "HSE06+SOC single point with band energies, 4 runs (22 atoms, 12 k-points, light settings): from 2.3 min (bands at 6 k-points) to 6.0 min (bands at 9 k-points) on 32 vCPUs, summing to 14 min.", "r²SCAN+SOC single point with band energies, 4 runs (22 atoms, 20 k-points): from 2.0 min to 4.6 min (both of those: bands at 77 k-points) on 16 vCPUs (Intel Xeon), summing to 14 min.", "BoltzTraP2, band interpolation and Boltzmann transport, 3 runs (22 atoms, 30 bands): from 27 s (226 irreducible k-points) to 36 s (410 irreducible k-points) on 4 vCPUs (AMD EPYC), summing to 94 s.", "BoltzTraP2, band interpolation and search for valleys (22 atoms, 30 bands, 106 irreducible k-points): 4 s on 4 vCPUs (AMD EPYC).", "Together these used 13 vCPU-hours."]}}